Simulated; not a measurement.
{"material": "amorphous SiO₂/largely crystalline HfO₂ with an oxide layer of 50% Mg and 50% Sm", "family": "dipole layers between amorphous silica and largely crystalline hafnia", "design": {"dopant": "Mg", "codopant": "Sm", "share": 50}, "added_cations_1e14_per_cm2": {"Mg": 3.63, "Sm": 3.63}, "method": "Learned potentials made this structure. NEP89 quenched the two films, and PET-MAD relaxed them, and then, with every mass set to 25 u, melted the middle of the stack at 5000 K, held it at 3200 K for 4.5 ps, cooled it to 1400 K in 9 ps and then to 100 K, and relaxed it. r²SCAN in our DFT code at 500 eV (PAW, Γ point, dipole correction) then relaxed it for up to 12 steps, towards 0.12 eV/Å. Atoms tagged 0 stayed where the potentials put them, and those tagged 2 moved as one body. The undoped stacks' and crystalline oxides' values were calculated beforehand in our DFT code, with the same PAW files. A threshold shift is the vacuum step of a blank, which is the same stack with a layer of HfO₂, less this stack's. The learned potential is poor for open 4f shells, so it melted Y in place of Sm, and only the DFT relaxation tells the two apart. There Sm is trivalent, with its 4f electrons held in the core, so their levels are left out of the gap.", "check_against_measurements": "This method missed its check: for six elements, differences between mean shifts were 0.32 V off, where 0.25 was allowed and predicting no change gives 0.44. That supports a large change's direction, and not its size. The other quantities are unchecked. No measured shift was compared for Sm.", "limits": "There is no silicon channel, gate metal or fixed charge, and the layer was put at the interface by hand. The potentials have no explicit long-range electrostatics. PET-MAD's energies favour large dipoles more than r²SCAN's do, so it probably exaggerates differences between layers. The slab's free faces can set its gap. The melt's height is fixed by an assumed volume for each oxide, which the added thickness mostly repeats.", "note": "This is one small glass. Its step scatters from glass to glass by 0.6 to 1.2 V, depending on the layer, so only the mean of many is a prediction. A state's shares are as our DFT code divides it among the atoms, and another division would give other shares.", "caution": "Some of these results are doubtful; see the notes after them.", "zero_of_the_shifts": "The blank only adds HfO₂ to HfO₂, which should shift nothing, yet its vacuum step lies 0.26 ± 0.05 V from that of the stack with no layer, for an unknown cause. So the zero of these shifts is unsure by about that much, and those from the blank were mostly more negative than the measured ones.", "threshold_shift_of_all_cells_V": {"mean": -0.436, "standard_error": 0.072, "cells": 128, "mean_from_the_stack_with_no_layer": -0.172}, "r2SCAN": {"vacuum_step_hafnia_less_silica_eV": -1.828, "slab_gap_eV": 3.247, "highest_filled_state_shares": {"O": 0.95, "Si": 0.04, "Hf": 0.0, "Mg": 0.01, "Sm": 0.0}, "lowest_empty_state_shares": {"O": 0.44, "Si": 0.0, "Hf": 0.53, "Mg": 0.01, "Sm": 0.03}, "threshold_shift_V": 1.061, "largest_force_left_eV_per_angstrom": 0.111, "dopants": {"Mg": {"effective_coordination_number": 4.03, "oxygen_bond_angstrom": 2.019, "share_of_its_oxygens_on_Si": 0.5, "share_of_its_oxygens_on_Hf": 0.57}, "Sm": {"effective_coordination_number": 5.88, "oxygen_bond_angstrom": 2.342, "share_of_its_oxygens_on_Si": 0.09, "share_of_its_oxygens_on_Hf": 0.95}}, "Si_O_Si_bridges": 44, "oxygens_on_one_Si": 8, "O_O_bonds": 0}, "structure_from_the_learned_potentials": {"cell_angstrom": [10.5, 10.5, 29.0], "elements": "O Si Si O O Si Si O O Si O O O O O O Si Si O O O O O Si O O O O O Si O O Si Si Si O O O O O Si O Si O O Si O Si O O O O O O Si Si Si O Si O Si O O O O O Si Si Si O O O O O Hf O O O O O Hf O Hf O Hf O O O O Hf O O O O O Hf O Hf Hf O Hf O O Hf Hf O O O O Hf O O Hf O O Hf Hf O Hf Hf O Hf Hf O O O Hf O O O O Hf O Hf O O Hf Hf O O O O O O O O O O O O Mg Sm Sm Mg Mg Mg O O Sm Sm O O", "tags": "100010010110110111110011000011111010011100101100100110011100101100100111222212212121221211222221122221211212112212211212111111212112211222111111111111111111111111", "positions_angstrom": [[10.106, 4.334, 9.526], [0.858, 0.258, 6.648], [0.683, 7.931, 6.3], [0.767, 7.976, 7.93], [4.901, 2.131, 12.205], [5.648, 7.048, 6.554], [1.409, 3.101, 6.713], [1.565, 8.04, 14.853], [6.904, 7.275, 5.502], [2.742, 0.622, 13.917], [0.244, 8.718, 12.297], [8.52, 2.298, 8.175], [6.405, 10.358, 12.081], [7.524, 2.162, 12.744], [2.857, 6.079, 8.019], [4.11, 0.662, 14.748], [2.774, 7.106, 14.288], [6.227, 1.433, 11.788], [10.014, 6.686, 11.015], [2.692, 9.962, 12.775], [10.346, 3.455, 6.454], [1.143, 9.414, 5.766], [2.172, 2.03, 13.279], [9.666, 8.256, 11.157], [4.306, 6.373, 5.898], [8.108, 4.556, 6.954], [7.948, 8.412, 7.586], [8.141, 2.042, 5.702], [8.131, 8.495, 11.566], [7.623, 2.548, 9.473], [8.645, 4.599, 11.733], [1.949, 9.123, 10.286], [4.391, 6.821, 11.843], [8.178, 8.204, 5.966], [6.618, 8.985, 11.223], [1.36, 10.481, 8.17], [1.685, 6.778, 5.772], [1.396, 2.939, 10.952], [6.447, 9.279, 9.625], [1.816, 5.231, 10.056], [8.206, 0.493, 6.256], [6.148, 6.028, 7.702], [8.758, 3.006, 12.014], [6.993, 0.261, 7.35], [4.158, 7.596, 15.06], [1.471, 9.644, 11.754], [1.627, 2.932, 8.3], [8.802, 3.104, 6.779], [9.959, 9.124, 9.804], [5.395, 8.51, 7.284], [6.852, 3.969, 9.205], [8.828, 2.343, 10.568], [3.932, 6.829, 10.279], [9.749, 0.4, 6.77], [2.838, 5.842, 6.425], [1.161, 3.828, 9.624], [9.268, 5.413, 10.413], [4.856, 5.414, 12.401], [6.639, 9.308, 8.019], [1.596, 1.596, 6.08], [0.974, 2.046, 12.192], [2.412, 4.269, 6.14], [5.583, 7.954, 11.873], [6.5, 1.62, 10.171], [9.667, 7.594, 5.776], [8.064, 9.692, 5.261], [3.311, 5.567, 9.482], [0.899, 9.18, 9.021], [7.376, 5.182, 8.271], [8.235, 6.05, 9.333], [10.058, 2.561, 12.911], [4.116, 4.222, 9.651], [4.589, 6.549, 21.928], [4.259, 8.298, 23.739], [3.11, 10.049, 23.313], [7.068, 4.799, 23.692], [0.836, 1.37, 20.092], [9.512, 8.302, 23.736], [7.11, 10.052, 21.733], [8.42, 2.447, 15.946], [0.446, 1.299, 22.206], [9.91, 3.102, 18.134], [5.703, 4.798, 22.214], [3.18, 0.772, 19.05], [3.113, 3.048, 23.31], [1.815, 4.804, 23.689], [1.267, 5.837, 18.262], [7.116, 6.543, 21.731], [9.492, 10.427, 15.611], [7.908, 9.949, 19.871], [4.586, 3.049, 21.92], [4.585, 10.052, 21.928], [9.838, 6.552, 21.923], [1.814, 1.299, 23.679], [9.511, 4.804, 23.739], [1.592, 9.975, 19.404], [3.284, 8.667, 19.533], [8.366, 6.549, 23.316], [5.701, 1.301, 22.218], [9.509, 1.295, 23.734], [8.365, 3.05, 23.321], [4.735, 10.167, 17.156], [1.861, 3.053, 21.726], [1.389, 3.186, 19.332], [6.994, 6.629, 19.554], [7.116, 3.05, 21.735], [1.836, 3.112, 17.162], [9.837, 3.053, 21.931], [4.662, 2.566, 17.443], [5.11, 3.099, 19.293], [9.831, 10.049, 21.918], [7.07, 8.299, 23.685], [8.547, 4.314, 16.883], [1.861, 10.046, 21.726], [1.865, 6.549, 21.726], [4.725, 9.954, 19.111], [1.669, 4.978, 16.434], [4.255, 1.304, 23.739], [5.355, 6.358, 16.298], [3.113, 6.548, 23.314], [0.217, 4.495, 20.189], [0.684, 9.268, 16.089], [10.289, 7.23, 18.528], [6.064, 8.568, 20.086], [3.571, 5.68, 17.057], [8.518, 5.614, 18.622], [0.452, 4.803, 22.212], [8.508, 8.077, 19.357], [1.818, 8.301, 23.683], [7.288, 10.251, 17.954], [0.426, 8.389, 20.095], [8.364, 10.048, 23.315], [7.067, 1.303, 23.694], [7.923, 9.227, 16.357], [0.93, 0.339, 17.587], [4.258, 4.795, 23.734], [0.45, 8.303, 22.208], [5.699, 8.3, 22.214], [9.541, 8.059, 16.789], [1.343, 8.428, 17.799], [5.917, 4.874, 20.097], [5.659, 1.185, 20.01], [8.744, 1.126, 19.881], [6.806, 5.034, 16.143], [10.164, 5.099, 16.117], [3.08, 7.323, 12.71], [6.914, 0.09, 15.197], [7.034, 3.116, 18.371], [2.362, 5.576, 14.658], [0.694, 0.576, 11.632], [5.119, 9.456, 15.237], [6.469, 1.608, 16.804], [3.011, 1.226, 16.827], [4.448, 3.812, 11.472], [8.386, 1.18, 14.397], [10.042, 1.58, 16.922], [1.673, 0.34, 15.131], [5.52, 6.836, 18.244], [8.664, 3.255, 19.902], [3.278, 6.359, 19.133], [6.521, 7.991, 15.859], [3.28, 4.05, 19.489]]}, "structure_after_r2SCAN": {"cell_angstrom": [10.5, 10.5, 29.0], "elements": "O Si Si O O Si Si O O Si O O O O O O Si Si O O O O O Si O O O O O Si O O Si Si Si O O O O O Si O Si O O Si O Si O O O O O O Si Si Si O Si O Si O O O O O Si Si Si O O O O O Hf O O O O O Hf O Hf O Hf O O O O Hf O O O O O Hf O Hf Hf O Hf O O Hf Hf O O O O Hf O O Hf O O Hf Hf O Hf Hf O Hf Hf O O O Hf O O O O Hf O Hf O O Hf Hf O O O O O O O O O O O O Mg Sm Sm Mg Mg Mg O O Sm Sm O O", "tags": "100010010110110111110011000011111010011100101100100110011100101100100111222212212121221211222221122221211212112212211212111111212112211222111111111111111111111111", "positions_angstrom": [[10.14, 4.4, 9.466], [0.858, 0.258, 6.648], [0.683, 7.931, 6.3], [0.767, 7.976, 7.93], [4.943, 2.178, 12.2], [5.648, 7.048, 6.554], [1.409, 3.101, 6.713], [1.647, 8.022, 14.876], [6.904, 7.275, 5.502], [2.852, 0.636, 13.825], [0.275, 8.74, 12.303], [8.52, 2.298, 8.175], [6.475, 10.406, 12.086], [7.556, 2.229, 12.723], [2.857, 6.079, 8.019], [4.229, 0.725, 14.643], [2.856, 7.128, 14.25], [6.271, 1.475, 11.796], [10.043, 6.728, 10.981], [2.786, 9.974, 12.692], [10.346, 3.455, 6.454], [1.143, 9.414, 5.766], [2.221, 2.039, 13.23], [9.689, 8.289, 11.161], [4.306, 6.373, 5.898], [8.108, 4.556, 6.954], [7.948, 8.412, 7.586], [8.141, 2.042, 5.702], [8.155, 8.514, 11.586], [7.645, 2.563, 9.474], [8.729, 4.627, 11.717], [1.961, 9.086, 10.268], [4.434, 6.869, 11.8], [8.178, 8.204, 5.966], [6.653, 9.031, 11.224], [1.36, 10.481, 8.17], [1.685, 6.778, 5.772], [1.323, 2.955, 10.935], [6.481, 9.307, 9.628], [1.873, 5.22, 10.085], [8.206, 0.493, 6.256], [6.148, 6.028, 7.702], [8.806, 3.037, 11.995], [6.993, 0.261, 7.35], [4.258, 7.649, 14.97], [1.52, 9.632, 11.733], [1.627, 2.932, 8.3], [8.802, 3.104, 6.779], [9.963, 9.164, 9.81], [5.395, 8.51, 7.284], [6.852, 3.969, 9.205], [8.873, 2.377, 10.551], [3.976, 6.852, 10.239], [9.749, 0.4, 6.77], [2.838, 5.842, 6.425], [1.176, 3.852, 9.607], [9.305, 5.452, 10.381], [4.967, 5.482, 12.344], [6.639, 9.308, 8.019], [1.596, 1.596, 6.08], [1.002, 2.034, 12.169], [2.412, 4.269, 6.14], [5.576, 8.044, 11.864], [6.536, 1.638, 10.182], [9.667, 7.594, 5.776], [8.064, 9.692, 5.261], [3.346, 5.575, 9.471], [0.899, 9.18, 9.021], [7.376, 5.182, 8.271], [8.226, 6.059, 9.334], [10.074, 2.512, 12.91], [4.17, 4.239, 9.622], [4.692, 6.656, 21.909], [4.361, 8.405, 23.72], [3.213, 10.156, 23.294], [7.17, 4.906, 23.673], [0.936, 1.492, 20.058], [9.614, 8.409, 23.717], [7.213, 10.159, 21.714], [8.561, 2.588, 15.818], [0.549, 1.406, 22.187], [9.987, 3.231, 18.05], [5.806, 4.905, 22.195], [3.272, 0.881, 19.008], [3.216, 3.155, 23.291], [1.918, 4.911, 23.67], [1.31, 5.969, 18.232], [7.219, 6.65, 21.712], [9.61, 10.53, 15.554], [7.915, 10.134, 19.792], [4.689, 3.156, 21.9], [4.687, 10.159, 21.909], [9.94, 6.659, 21.904], [1.917, 1.406, 23.66], [9.614, 4.911, 23.72], [1.666, 10.092, 19.372], [3.361, 8.822, 19.517], [8.469, 6.656, 23.297], [5.804, 1.408, 22.198], [9.612, 1.402, 23.715], [8.467, 3.157, 23.302], [4.83, 10.256, 17.087], [1.964, 3.16, 21.707], [1.488, 3.297, 19.284], [7.083, 6.773, 19.514], [7.219, 3.156, 21.715], [1.904, 3.28, 17.132], [9.94, 3.16, 21.911], [4.702, 2.747, 17.417], [5.23, 3.2, 19.242], [9.933, 10.156, 21.899], [7.172, 8.406, 23.665], [8.649, 4.445, 16.804], [1.964, 10.153, 21.706], [1.968, 6.656, 21.707], [4.8, 10.073, 19.044], [1.736, 5.126, 16.406], [4.358, 1.41, 23.719], [5.435, 6.439, 16.258], [3.216, 6.655, 23.295], [0.341, 4.613, 20.163], [0.765, 9.33, 16.054], [10.351, 7.362, 18.505], [6.116, 8.678, 20.053], [3.639, 5.822, 17.026], [8.61, 5.778, 18.557], [0.554, 4.91, 22.192], [8.569, 8.26, 19.321], [1.92, 8.408, 23.664], [7.412, 10.452, 17.837], [0.527, 8.489, 20.078], [8.467, 10.155, 23.296], [7.17, 1.41, 23.674], [8.003, 9.351, 16.286], [0.992, 0.456, 17.533], [4.36, 4.902, 23.714], [0.553, 8.41, 22.189], [5.802, 8.407, 22.195], [9.616, 8.181, 16.761], [1.42, 8.554, 17.782], [6.033, 4.98, 20.066], [5.806, 1.258, 19.964], [8.858, 1.237, 19.876], [6.86, 5.083, 16.072], [10.235, 5.255, 16.039], [3.101, 7.33, 12.659], [7.047, 0.134, 15.04], [7.104, 3.238, 18.272], [2.492, 5.589, 14.618], [0.748, 0.566, 11.603], [5.222, 9.5, 15.155], [6.492, 1.82, 16.538], [3.057, 1.343, 16.742], [4.587, 3.872, 11.433], [8.581, 1.248, 14.304], [10.072, 1.67, 16.896], [1.792, 0.304, 15.028], [5.633, 6.928, 18.2], [8.735, 3.45, 19.871], [3.35, 6.484, 19.179], [6.6, 8.079, 15.874], [3.378, 4.107, 19.478]]}, "notes_on_the_results": {"known_limit": "Where our DFT code holds a lanthanide's 4f shell in the core, it uses pslibrary's PAW files with an added f projector. That projector was set by agreement with VASP, so a repeat in VASP isn't wholly independent. "}, "run_times": ["melt and quench of 2 cells with the learned potential PET-MAD, 64 runs (162 atoms): 2,073 to 5,385 s each on 4 vCPUs (AMD EPYC, Intel Xeon).", "r²SCAN relaxation in our DFT code, 128 runs (162 atoms): 126 to 837 s each on 16 vCPUs (AMD EPYC, Intel Xeon).", "HSE06 single point in our DFT code, 4 runs (162 atoms): 454 to 574 s each on 16 vCPUs (AMD EPYC)."]}